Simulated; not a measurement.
{"formula": "ScTaCo2Sb2", "space_group": "Pmn2_1", "property": "band gap under pressure", "method": {"name": "r²SCAN, from cells of slightly less and more volume with the shape and atoms relaxed, at 0 K", "program": "dft", "known_error": "In our tests of r²SCAN on nine mostly stiff crystals without moments, the gap's dE/d ln V was on average 1.0 eV from the measured one and its dE/dP 7 meV per GPa, though a soft crystal's error per GPa can be many times that."}, "notes": ["The slopes leave out spin–orbit coupling, which can change them.", "The remaining notes are on the crystal's structure and ground state.", "r²SCAN puts the magnetic metals Cr, Fe and Co too low in energy beside many of their compounds, so one that has been made can seem unstable, most of all where that element is among its competing phases."], "caution": "Some of these results are doubtful; see the notes after them.", "structure": {"cell": {"a": 4.22, "b": 8.455, "c": 5.975}, "sites": [["Sc", "2a", 0, 0.1231, 0], ["Ta", "2a", 0, 0.6246, 0.0157], ["Co", "2a", 0, 0.3862, 0.2725], ["Co", "2a", 0, 0.8601, 0.2434], ["Sb", "2a", 0, 0.1241, 0.4999], ["Sb", "2a", 0, 0.6277, 0.5176]], "relaxed_in": "r²SCAN", "starting_structure": "a calculated one from the Open Quantum Materials Database"}, "values": {"gap_slope_with_pressure_meV_per_GPa": 1.8, "gap_slope_with_log_volume_eV": -0.27, "least_direct_gap_slope_with_log_volume_eV": -0.58, "hydrostatic_bulk_modulus_GPa": 146}, "ground_state": {"method": "r²SCAN", "program": "dft", "energy_above_hull_meV_per_atom": 10, "band_gap_eV": 0.98, "band_gap_with_spin_orbit_eV": 0.95, "magnetic_order": "none"}, "notes_on_the_results": {"notes": ["With 2% less and more volume (steps of 0.02 in ln V), and the shape and atoms relaxed, the pressure changes by +3.06 and −2.78 GPa, which is a bulk modulus of 146 GPa. Each 1% of volume changes a by 0.32%, b by 0.35% and c by 0.33%.", "The r²SCAN gap changes by +6 meV when squeezed and by −5 meV when stretched, so dE/d ln V is −0.27 eV and dE/dP is 1.8 meV per GPa.", "The least direct gap changes by +12 meV when squeezed and by −11 meV when stretched, so its dE/d ln V is −0.58 eV and its dE/dP is 4.0 meV per GPa.", "A slope of under 1 eV in the volume is within the method's error, so even its sign is unsure.", "The remaining notes are on the crystal's structure and ground state.", "The crystal lies 10 meV per atom above another structure of this formula, one from our own calculations in space group I-42d.", "Without spin–orbit coupling, a narrow gap in r²SCAN of a compound of Sb, Te, Hg or Tl can be too wide as well as too narrow."]}, "run_times": {"this_property": ["r²SCAN relaxation in a fixed cell, 6 runs (12 atoms, 200 k-points): from 14 s (3 steps) to 29 s (5 steps) on 16 vCPUs (AMD EPYC), summing to 2.2 min.", "r²SCAN single point with band energies, 3 runs (12 atoms, bands at 42 k-points): from 19 s (48 k-points) to 22 s (54 k-points) on 4 vCPUs (AMD EPYC), summing to 61 s.", "Together these used 40 vCPU-minutes."]}}